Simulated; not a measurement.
{"series": "Ions by the loss of X from InClX2, in the gas", "what_changes": "the ligand X", "about": "These values are gathered from the members' own records, and the series may have further members that aren't given here. A pair of members is compared in the methods that have both. The methods disagree on it if two put it in opposite orders, each by more than any stated margin, and it's otherwise too close to tell if one is within that margin. Signs are counted likewise. A percentage is null where the mean size is within the margin. Agreement between methods doesn't show that they're right.", "quantities": [{"quantity": "the threshold at 0 K of dissociative attachment, with the electron on what is lost, in eV", "methods_and_checks": ["A threshold is the least energy that an electron has to bring for the parts at rest, with no barrier or resonance calculated, and a negative one means that the step gives out energy. Single points in PySCF, in a triple-zeta basis with diffuse functions (quadruple zeta for CCSD(T)), on ωB97X-D3(BJ) structures, with a shared spin–orbit shift and, unless the value is vertical, zero-point energy. A member may never have been made. Each ion has the lowest form that any start reached. Other isomers weren't searched for, and may lie lower. Thresholds of attachment aren't checked against measurements."], "members": [{"member": "e⁻ + InH2Cl → InHCl + H⁻ (X = H)", "ωB97M-V": 2.2, "PBE0-D3(BJ)": 2.21, "r²SCAN-D4": 2.11, "B2GP-PLYP-D3(BJ)": 2.31, "CCSD(T)": 2.21}, {"member": "e⁻ + InMe2Cl → InMeCl + CH3⁻ (X = Me)", "ωB97M-V": 2.65, "PBE0-D3(BJ)": 2.63, "r²SCAN-D4": 2.51, "B2GP-PLYP-D3(BJ)": 2.64, "CCSD(T)": 2.62}, {"member": "e⁻ + InEt2Cl → InEtCl + C2H5⁻ (X = Et)", "ωB97M-V": 2.66, "PBE0-D3(BJ)": 2.63, "r²SCAN-D4": 2.5, "B2GP-PLYP-D3(BJ)": 2.66, "CCSD(T)": 2.65}, {"member": "e⁻ + InF2Cl → InFCl + F⁻ (X = F)", "ωB97M-V": 1.1, "PBE0-D3(BJ)": 1.03, "r²SCAN-D4": 1.07, "B2GP-PLYP-D3(BJ)": 1.01, "CCSD(T)": 1.15}, {"member": "e⁻ + InClBr2 → InClBr + Br⁻ (X = Br)", "ωB97M-V": -0.12, "PBE0-D3(BJ)": -0.14, "r²SCAN-D4": -0.19, "B2GP-PLYP-D3(BJ)": -0.1, "CCSD(T)": -0.1}, {"member": "e⁻ + InClI2 → InClI + I⁻ (X = I)", "ωB97M-V": -0.4, "PBE0-D3(BJ)": -0.41, "r²SCAN-D4": -0.48, "B2GP-PLYP-D3(BJ)": -0.32, "CCSD(T)": -0.38}, {"member": "e⁻ + InCl(NH2)2 → InCl(NH2) + NH2⁻ (X = NH2, amido)", "ωB97M-V": 2.35, "PBE0-D3(BJ)": 2.31, "r²SCAN-D4": 2.19, "B2GP-PLYP-D3(BJ)": 2.3, "CCSD(T)": 2.32}, {"member": "e⁻ + InCl(NMe2)2 → InCl(NMe2) + NMe2⁻ (X = NMe2, dimethylamido)", "ωB97M-V": 1.74, "PBE0-D3(BJ)": 1.6, "r²SCAN-D4": 1.44, "B2GP-PLYP-D3(BJ)": 1.74}, {"member": "e⁻ + InCl(OH)2 → InCl(OH) + OH⁻ (X = OH, hydroxo)", "ωB97M-V": 1.8, "PBE0-D3(BJ)": 1.76, "r²SCAN-D4": 1.72, "B2GP-PLYP-D3(BJ)": 1.73, "CCSD(T)": 1.81}], "agreement": {"margin": 0.05, "all methods": {"on_each_member's_sign": {"agree": 9, "disagree": 0}, "on_each_pair's_order": {"agree": 33, "disagree": 0, "too_close_to_tell": 3}}, "PBE0-D3(BJ) against ωB97M-V": {"on_each_member's_sign": {"agree": 9, "disagree": 0}, "on_each_pair's_order": {"agree": 35, "disagree": 0, "too_close_to_tell": 1}, "mean_difference": -0.04, "mean_absolute_difference_as_percent_of_the_mean_size": 2.5, "mean_absolute_difference_in_changes_between_members_as_percent_of_their_mean_size": 3.6}, "r²SCAN-D4 against ωB97M-V": {"on_each_member's_sign": {"agree": 9, "disagree": 0}, "on_each_pair's_order": {"agree": 35, "disagree": 0, "too_close_to_tell": 1}, "mean_difference": -0.123, "mean_absolute_difference_as_percent_of_the_mean_size": 7.4, "mean_absolute_difference_in_changes_between_members_as_percent_of_their_mean_size": 6.7}, "B2GP-PLYP-D3(BJ) against ωB97M-V": {"on_each_member's_sign": {"agree": 9, "disagree": 0}, "on_each_pair's_order": {"agree": 33, "disagree": 0, "too_close_to_tell": 3}, "mean_difference": -0.00111, "mean_absolute_difference_as_percent_of_the_mean_size": 2.9, "mean_absolute_difference_in_changes_between_members_as_percent_of_their_mean_size": 6.0}, "CCSD(T) against ωB97M-V": {"on_each_member's_sign": {"agree": 8, "disagree": 0}, "on_each_pair's_order": {"agree": 27, "disagree": 0, "too_close_to_tell": 1}, "mean_difference": 0.005, "mean_absolute_difference_as_percent_of_the_mean_size": 1.4, "mean_absolute_difference_in_changes_between_members_as_percent_of_their_mean_size": 2.3}}}, {"quantity": "the threshold at 0 K of dissociative ionisation, in eV", "methods_and_checks": ["A threshold is the least energy that an electron has to bring for the parts at rest, with no barrier or resonance calculated, and a negative one means that the step gives out energy. Single points in PySCF, in a triple-zeta basis with diffuse functions (quadruple zeta for CCSD(T)), on ωB97X-D3(BJ) structures, with a shared spin–orbit shift and, unless the value is vertical, zero-point energy. A member may never have been made. Each ion has the lowest form that any start reached. Other isomers weren't searched for, and may lie lower. The check that follows covers only the members that are marked as within it. On 16 measured thresholds of dissociative ionisation (of halomethanes, three hydrides and three carbonyls), ωB97M-V is off by a mean of 0.25 eV (2.1%), which passes the limit of 3% that was set beforehand, as do its trends."], "members": [{"member": "e⁻ + InH2Cl → InHCl⁺ + H + 2 e⁻ (X = H)", "ωB97M-V": 10.31, "PBE0-D3(BJ)": 10.2, "r²SCAN-D4": 10.3, "B2GP-PLYP-D3(BJ)": 10.2, "CCSD(T)": 10.32}, {"member": "e⁻ + InMe2Cl → InMeCl⁺ + CH3 + 2 e⁻ (X = Me)", "ωB97M-V": 9.62, "PBE0-D3(BJ)": 9.5, "r²SCAN-D4": 9.41, "B2GP-PLYP-D3(BJ)": 9.51, "CCSD(T)": 9.63}, {"member": "e⁻ + InEt2Cl → InEtCl⁺ + C2H5 + 2 e⁻ (X = Et)", "ωB97M-V": 9.24, "PBE0-D3(BJ)": 9.08, "r²SCAN-D4": 8.99, "B2GP-PLYP-D3(BJ)": 9.14, "CCSD(T)": 9.29}, {"member": "e⁻ + InF2Cl → InFCl⁺ + F + 2 e⁻ (X = F)", "ωB97M-V": 12.92, "PBE0-D3(BJ)": 12.79, "r²SCAN-D4": 12.98, "B2GP-PLYP-D3(BJ)": 12.9, "CCSD(T)": 13.02}, {"member": "e⁻ + InClBr2 → InClBr⁺ + Br + 2 e⁻ (X = Br)", "ωB97M-V": 11.05, "PBE0-D3(BJ)": 11.1, "r²SCAN-D4": 11.21, "B2GP-PLYP-D3(BJ)": 11.09, "CCSD(T)": 11.13}, {"member": "e⁻ + InClI2 → InClI⁺ + I + 2 e⁻ (X = I)", "ωB97M-V": 10.23, "PBE0-D3(BJ)": 10.31, "r²SCAN-D4": 10.35, "B2GP-PLYP-D3(BJ)": 10.29, "CCSD(T)": 10.27}, {"member": "e⁻ + InCl(NH2)2 → InCl(NH2)⁺ + NH2 + 2 e⁻ (X = NH2, amido)", "ωB97M-V": 10.43, "PBE0-D3(BJ)": 10.28, "r²SCAN-D4": 10.27, "B2GP-PLYP-D3(BJ)": 10.38, "CCSD(T)": 10.48}, {"member": "e⁻ + InCl(NMe2)2 → InCl(NMe2)⁺ (as loosely held pieces) + NMe2 + 2 e⁻ (X = NMe2, dimethylamido)", "note": "InCl(NMe2)⁺ has 1 stretched or broken In–N bond (5.54 Å), 1 stretched or broken C–H bond (1.95 Å) and 1 new N–H contact at a bonding distance (1.04 Å). Without the long bonds, its pieces are InCl (Hirshfeld charge +0.18) and C2H6N (Hirshfeld charge +0.81). So this value isn't comparable with an intact ion's.", "ωB97M-V": 7.53, "PBE0-D3(BJ)": 7.44, "r²SCAN-D4": 7.43, "B2GP-PLYP-D3(BJ)": 7.48}, {"member": "e⁻ + InCl(OH)2 → InCl(OH)⁺ + OH + 2 e⁻ (X = OH, hydroxo)", "ωB97M-V": 11.41, "PBE0-D3(BJ)": 11.28, "r²SCAN-D4": 11.37, "B2GP-PLYP-D3(BJ)": 11.4, "CCSD(T)": 11.51}], "agreement": {"margin": 0.05, "all methods": {"on_each_member's_sign": {"agree": 9, "disagree": 0}, "on_each_pair's_order": {"agree": 33, "disagree": 2, "too_close_to_tell": 1}}, "PBE0-D3(BJ) against ωB97M-V": {"on_each_member's_sign": {"agree": 9, "disagree": 0}, "on_each_pair's_order": {"agree": 34, "disagree": 1, "too_close_to_tell": 1}, "mean_difference": -0.0844, "mean_absolute_difference_as_percent_of_the_mean_size": 1.1, "mean_absolute_difference_in_changes_between_members_as_percent_of_their_mean_size": 5.3}, "r²SCAN-D4 against ωB97M-V": {"on_each_member's_sign": {"agree": 9, "disagree": 0}, "on_each_pair's_order": {"agree": 33, "disagree": 1, "too_close_to_tell": 2}, "mean_difference": -0.0478, "mean_absolute_difference_as_percent_of_the_mean_size": 1.2, "mean_absolute_difference_in_changes_between_members_as_percent_of_their_mean_size": 10.2}, "B2GP-PLYP-D3(BJ) against ωB97M-V": {"on_each_member's_sign": {"agree": 9, "disagree": 0}, "on_each_pair's_order": {"agree": 35, "disagree": 1}, "mean_difference": -0.0389, "mean_absolute_difference_as_percent_of_the_mean_size": 0.6, "mean_absolute_difference_in_changes_between_members_as_percent_of_their_mean_size": 4.3}, "CCSD(T) against ωB97M-V": {"on_each_member's_sign": {"agree": 8, "disagree": 0}, "on_each_pair's_order": {"agree": 27, "disagree": 0, "too_close_to_tell": 1}, "mean_difference": 0.055, "mean_absolute_difference_as_percent_of_the_mean_size": 0.5, "mean_absolute_difference_in_changes_between_members_as_percent_of_their_mean_size": 3.2}}}, {"quantity": "the threshold at 0 K of dissociative attachment, with the electron on what remains, in eV", "methods_and_checks": ["A threshold is the least energy that an electron has to bring for the parts at rest, with no barrier or resonance calculated, and a negative one means that the step gives out energy. Single points in PySCF, in a triple-zeta basis with diffuse functions (quadruple zeta for CCSD(T)), on ωB97X-D3(BJ) structures, with a shared spin–orbit shift and, unless the value is vertical, zero-point energy. A member may never have been made. Each ion has the lowest form that any start reached. Other isomers weren't searched for, and may lie lower. Thresholds of attachment aren't checked against measurements."], "members": [{"member": "e⁻ + InH2Cl → InHCl⁻ + H (X = H)", "ωB97M-V": 0.77, "PBE0-D3(BJ)": 0.68, "r²SCAN-D4": 0.71, "B2GP-PLYP-D3(BJ)": 0.65, "CCSD(T)": 0.7}, {"member": "e⁻ + InMe2Cl → InMeCl⁻ + CH3 (X = Me)", "ωB97M-V": 0.59, "PBE0-D3(BJ)": 0.55, "r²SCAN-D4": 0.39, "B2GP-PLYP-D3(BJ)": 0.49, "CCSD(T)": 0.51}, {"member": "e⁻ + InEt2Cl → InEtCl⁻ + C2H5 (X = Et)", "ωB97M-V": 0.37, "PBE0-D3(BJ)": 0.33, "r²SCAN-D4": 0.17, "B2GP-PLYP-D3(BJ)": 0.3, "CCSD(T)": 0.34}, {"member": "e⁻ + InF2Cl → InFCl⁻ + F (X = F)", "ωB97M-V": 1.18, "PBE0-D3(BJ)": 1.1, "r²SCAN-D4": 1.23, "B2GP-PLYP-D3(BJ)": 1.08, "CCSD(T)": 1.19}, {"member": "e⁻ + InClBr2 → InClBr⁻ + Br (X = Br)", "ωB97M-V": -0.19, "PBE0-D3(BJ)": -0.09, "r²SCAN-D4": -0.06, "B2GP-PLYP-D3(BJ)": -0.2, "CCSD(T)": -0.2}, {"member": "e⁻ + InClI2 → InClI⁻ + I (X = I)", "ωB97M-V": -0.77, "PBE0-D3(BJ)": -0.64, "r²SCAN-D4": -0.66, "B2GP-PLYP-D3(BJ)": -0.7, "CCSD(T)": -0.77}, {"member": "e⁻ + InCl(NH2)2 → InCl(NH2)⁻ + NH2 (X = NH2, amido)", "ωB97M-V": 0.45, "PBE0-D3(BJ)": 0.39, "r²SCAN-D4": 0.28, "B2GP-PLYP-D3(BJ)": 0.36, "CCSD(T)": 0.42}, {"member": "e⁻ + InCl(NMe2)2 → InCl(NMe2)⁻ + NMe2 (X = NMe2, dimethylamido)", "ωB97M-V": -0.32, "PBE0-D3(BJ)": -0.41, "r²SCAN-D4": -0.57, "B2GP-PLYP-D3(BJ)": -0.32}, {"member": "e⁻ + InCl(OH)2 → InCl(OH)⁻ + OH (X = OH, hydroxo)", "ωB97M-V": 0.56, "PBE0-D3(BJ)": 0.51, "r²SCAN-D4": 0.53, "B2GP-PLYP-D3(BJ)": 0.5, "CCSD(T)": 0.59}], "agreement": {"margin": 0.05, "all methods": {"on_each_member's_sign": {"agree": 9, "disagree": 0}, "on_each_pair's_order": {"agree": 35, "disagree": 0, "too_close_to_tell": 1}}, "PBE0-D3(BJ) against ωB97M-V": {"on_each_member's_sign": {"agree": 9, "disagree": 0}, "on_each_pair's_order": {"agree": 35, "disagree": 0, "too_close_to_tell": 1}, "mean_difference": -0.0244, "mean_absolute_difference_as_percent_of_the_mean_size": 13.1, "mean_absolute_difference_in_changes_between_members_as_percent_of_their_mean_size": 12.1}, "r²SCAN-D4 against ωB97M-V": {"on_each_member's_sign": {"agree": 9, "disagree": 0}, "on_each_pair's_order": {"agree": 35, "disagree": 0, "too_close_to_tell": 1}, "mean_difference": -0.0689, "mean_absolute_difference_as_percent_of_the_mean_size": 23.1, "mean_absolute_difference_in_changes_between_members_as_percent_of_their_mean_size": 24.1}, "B2GP-PLYP-D3(BJ) against ωB97M-V": {"on_each_member's_sign": {"agree": 9, "disagree": 0}, "on_each_pair's_order": {"agree": 35, "disagree": 0, "too_close_to_tell": 1}, "mean_difference": -0.0533, "mean_absolute_difference_as_percent_of_the_mean_size": 11.9, "mean_absolute_difference_in_changes_between_members_as_percent_of_their_mean_size": 9.9}, "CCSD(T) against ωB97M-V": {"on_each_member's_sign": {"agree": 8, "disagree": 0}, "on_each_pair's_order": {"agree": 27, "disagree": 0, "too_close_to_tell": 1}, "mean_difference": -0.0225, "mean_absolute_difference_as_percent_of_the_mean_size": 5.3, "mean_absolute_difference_in_changes_between_members_as_percent_of_their_mean_size": 6.7}}}]}